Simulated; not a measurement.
{"formula": "CaNiSi3", "space_group": "I4mm", "property": "plasma frequency and Fermi velocity", "method": {"name": "r²SCAN", "program": "The DFT code and BoltzTraP2 26.3.1", "known_error": "In our tests on 28 metals, its plasma frequencies missed the measured ones by 13% in the median and were mostly too high, most of all in the magnets Fe and FeSn, at 1.7 and 2.6 times the measured."}, "notes": ["BoltzTraP2 interpolated the bands from 264 irreducible k-points. The sums over the Fermi surface are at 300 K, without spin–orbit coupling. The plasma frequency is Drude's, unscreened. All electrons are taken to have one mean free path λ, which isn't calculated. Correlations that make electrons heavier are left out."], "values": {"plasma_frequency_eV": 4.8, "rms_fermi_velocity_1e5_m_per_s": 7.23, "resistivity_times_mean_free_path_1e-16_ohm_m2": 16.1, "lowest_plasma_frequency_eV": 3.92, "highest_plasma_frequency_eV": 5.18, "resistivity_times_mean_free_path_along_best_axis_1e-16_ohm_m2": 14.6, "resistivity_times_mean_free_path_along_worst_axis_1e-16_ohm_m2": 20.0}, "structure": {"cell": {"a": 4.061, "c": 9.659}, "sites": [["Ca", "2a", 0, 0, 0], ["Ni", "2a", 0, 0, 0.3564], ["Si", "2a", 0, 0, 0.591], ["Si", "4b", 0, 0.5, 0.2476]], "relaxed_in": "r²SCAN", "starting_structure": "a calculated one from the Alexandria database"}, "ground_state": {"method": "r²SCAN", "program": "dft", "energy_above_hull_meV_per_atom": 13, "magnetic_order": "none"}, "notes_on_the_results": {"notes": ["The plasma frequency is 5.18 eV in the ab plane and 3.92 along c, with a root mean square of 4.80. On their own k-mesh, these sums have 0.27 states per eV and atom at the Fermi level.", "The resistivity times λ is 14.6 × 10⁻¹⁶ Ω m² in the ab plane and 20.0 along c, with a harmonic mean of 16.1."]}, "run_times": {"this_property": ["r²SCAN single point with band energies, 3 runs (5 atoms, 576 k-points): from 10 s (bands at 89 k-points) to 19 s (bands at 320 k-points) on 4 vCPUs (AMD EPYC), summing to 46 s.", "BoltzTraP2, band interpolation and Boltzmann transport, 2 runs (5 atoms): 8 s (4 bands, 264 irreducible k-points) and 14 s (3 bands, 89 irreducible k-points) on 4 vCPUs (AMD EPYC).", "Together these used 4.5 vCPU-minutes."]}}